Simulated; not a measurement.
{"formula": "YRh4Ga3", "space_group": "R-3m", "property": "plasma frequency and Fermi velocity", "method": {"name": "r²SCAN", "program": "The DFT code and BoltzTraP2 26.3.1", "known_error": "In our tests on 28 metals, its plasma frequencies missed the measured ones by 13% in the median and were mostly too high, most of all in the magnets Fe and FeSn, at 1.7 and 2.6 times the measured."}, "notes": ["BoltzTraP2 interpolated the bands from 169 irreducible k-points. The sums over the Fermi surface are at 300 K, without spin–orbit coupling. The plasma frequency is Drude's, unscreened. All electrons are taken to have one mean free path λ, which isn't calculated. Correlations that make electrons heavier are left out."], "values": {"plasma_frequency_eV": 4.05, "rms_fermi_velocity_1e5_m_per_s": 6.24, "resistivity_times_mean_free_path_1e-16_ohm_m2": 20.4, "lowest_plasma_frequency_eV": 2.64, "highest_plasma_frequency_eV": 4.59, "resistivity_times_mean_free_path_along_best_axis_1e-16_ohm_m2": 16.1, "resistivity_times_mean_free_path_along_worst_axis_1e-16_ohm_m2": 44.8}, "structure": {"cell": {"a": 4.352, "c": 22.068}, "sites": [["Y", "3a", 0, 0, 0], ["Rh", "6c", 0, 0, 0.1303], ["Rh", "6c", 0, 0, 0.3886], ["Ga", "3b", 0, 0, 0.5], ["Ga", "6c", 0, 0, 0.2479]], "relaxed_in": "r²SCAN", "starting_structure": "a calculated one from the Alexandria database"}, "ground_state": {"method": "r²SCAN", "program": "dft", "energy_above_hull_meV_per_atom": 23, "magnetic_order": "none"}, "notes_on_the_results": {"notes": ["The plasma frequency is 4.59 eV in the ab plane and 2.64 along c, with a root mean square of 4.05. On their own k-mesh, these sums have 0.24 states per eV and atom at the Fermi level.", "The resistivity times λ is 16.1 × 10⁻¹⁶ Ω m² in the ab plane and 44.8 along c, with a harmonic mean of 20.4."]}, "run_times": {"this_property": ["r²SCAN single point with band energies, 2 runs (8 atoms, 392 k-points): 14 s (bands at 88 k-points) and 15 s (bands at 169 k-points) on 4 vCPUs (AMD EPYC).", "r²SCAN single point with band energies (8 atoms, 392 k-points, bands at 320 k-points): 10 s on 16 vCPUs (AMD EPYC).", "BoltzTraP2, band interpolation and Boltzmann transport, 2 runs (8 atoms, 5 bands): 8 s (88 irreducible k-points) and 10 s (169 irreducible k-points) on 4 vCPUs (AMD EPYC).", "Together these used 5.8 vCPU-minutes."]}}